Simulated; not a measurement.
{"material": "amorphous SiO₂/largely crystalline HfO₂ with an oxide layer of 75% Ba and 25% Tb", "family": "dipole layers between amorphous silica and largely crystalline hafnia", "design": {"dopant": "Tb", "codopant": "Ba", "share": 75}, "added_cations_1e14_per_cm2": {"Ba": 5.44, "Tb": 1.81}, "method": "Learned potentials made this structure. NEP89 quenched the two films, and PET-MAD relaxed them, and then, with every mass set to 25 u, melted the middle of the stack at 5000 K, held it at 3200 K for 4.5 ps, cooled it to 1400 K in 9 ps and then to 100 K, and relaxed it. r²SCAN in our DFT code at 500 eV (PAW, Γ point, dipole correction) then relaxed it for up to 12 steps, towards 0.12 eV/Å. Atoms tagged 0 stayed where the potentials put them, and those tagged 2 moved as one body. The undoped stacks' and crystalline oxides' values were calculated beforehand in our DFT code, with the same PAW files. A threshold shift is the vacuum step of a blank, which is the same stack with a layer of HfO₂, less this stack's. The learned potential is poor for open 4f shells, so it melted Y in place of Tb, and only the DFT relaxation tells the two apart. There Tb is trivalent, with its 4f electrons held in the core, so their levels are left out of the gap.", "check_against_measurements": "This method missed its check: for six elements, differences between mean shifts were 0.32 V off, where 0.25 was allowed and predicting no change gives 0.44. That supports a large change's direction, and not its size. The other quantities are unchecked. No measured shift was compared for Ba. No measured shift was compared for Tb.", "limits": "There is no silicon channel, gate metal or fixed charge, and the layer was put at the interface by hand. The potentials have no explicit long-range electrostatics. PET-MAD's energies favour large dipoles more than r²SCAN's do, so it probably exaggerates differences between layers. The slab's free faces can set its gap. The melt's height is fixed by an assumed volume for each oxide, which the added thickness mostly repeats.", "note": "This is one small glass. Its step scatters from glass to glass by 0.6 to 1.2 V, depending on the layer, so only the mean of many is a prediction. A state's shares are as our DFT code divides it among the atoms, and another division would give other shares.", "caution": "Some of these results are doubtful; see the notes after them.", "zero_of_the_shifts": "The blank only adds HfO₂ to HfO₂, which should shift nothing, yet its vacuum step lies 0.26 ± 0.05 V from that of the stack with no layer, for an unknown cause. So the zero of these shifts is unsure by about that much, and those from the blank were mostly more negative than the measured ones.", "threshold_shift_of_all_cells_V": {"mean": -1.059, "standard_error": 0.084, "cells": 127, "mean_from_the_stack_with_no_layer": -0.798}, "r2SCAN": {"vacuum_step_hafnia_less_silica_eV": -0.736, "slab_gap_eV": 4.005, "highest_filled_state_shares": {"Si": 0.04, "O": 0.95, "Hf": 0.0, "Tb": 0.0, "Ba": 0.01}, "lowest_empty_state_shares": {"Si": 0.05, "O": 0.56, "Hf": 0.11, "Tb": 0.01, "Ba": 0.27}, "threshold_shift_V": -0.657, "largest_force_left_eV_per_angstrom": 0.081, "dopants": {"Ba": {"effective_coordination_number": 5.06, "oxygen_bond_angstrom": 2.642, "share_of_its_oxygens_on_Si": 0.71, "share_of_its_oxygens_on_Hf": 0.29}, "Tb": {"effective_coordination_number": 4.8, "oxygen_bond_angstrom": 2.211, "share_of_its_oxygens_on_Si": 0.33, "share_of_its_oxygens_on_Hf": 0.56}}, "Si_O_Si_bridges": 42, "oxygens_on_one_Si": 12, "O_O_bonds": 0}, "structure_from_the_learned_potentials": {"cell_angstrom": [10.5, 10.5, 30.0], "elements": "Si O O O O O O O O O Si Si O Si O O O O O Si O O Si Si Si O O Si O O O O O Si Si Si Si O O O Si O Si O O Si O Si O O O O O O O Si Si O O Si O Si Si O O Si O O O O O Si Hf Hf O Hf Hf O O O Hf O Hf O O O O O O O O O O O Hf Hf O O O O O O O O O O O Hf O O O Hf O Hf Hf O Hf O O Hf O Hf Hf O O Hf O O Hf O O Hf Hf O Hf O O O Hf O Hf O O Hf Tb Ba O O Ba Ba O O O Ba O Ba O O Tb O Ba", "tags": "01001000000011111010000110011010001111010101011010101011001001100001111011121212221222222221112211222112122112121211121212221112211121211112122111111111111111111", "positions_angstrom": [[1.001, 0.464, 6.483], [3.821, 0.191, 13.329], [0.733, 9.462, 5.857], [10.414, 1.648, 6.142], [0.86, 8.859, 13.215], [9.079, 9.995, 8.82], [3.467, 5.588, 7.696], [7.79, 6.24, 5.495], [2.524, 7.428, 5.87], [0.857, 7.606, 7.808], [3.625, 1.691, 6.947], [9.263, 5.832, 6.078], [10.036, 2.967, 15.022], [2.941, 0.671, 14.647], [9.822, 1.871, 12.622], [5.582, 4.899, 11.794], [7.242, 6.823, 11.972], [1.061, 4.887, 8.045], [9.403, 0.494, 14.856], [0.24, 6.236, 8.438], [2.949, 3.075, 7.434], [9.174, 3.035, 8.175], [0.988, 7.881, 6.206], [6.544, 5.741, 10.875], [1.549, 9.472, 16.912], [4.939, 6.402, 5.547], [7.831, 2.153, 6.117], [10.324, 1.59, 14.144], [0.416, 6.329, 10.015], [4.55, 7.909, 7.627], [4.964, 2.022, 10.328], [6.599, 3.22, 8.175], [0.977, 0.293, 8.089], [2.572, 4.368, 8.308], [9.781, 2.474, 11.135], [0.012, 10.463, 9.453], [0.402, 5.572, 11.489], [7.467, 9.015, 10.604], [10.41, 6.859, 5.485], [6.081, 9.245, 12.773], [3.802, 6.824, 6.662], [8.288, 2.499, 10.484], [9.294, 2.764, 6.551], [7.595, 4.868, 9.93], [5.089, 1.95, 6.279], [7.326, 8.463, 12.079], [2.837, 4.368, 9.859], [7.906, 3.385, 9.152], [1.479, 1.32, 14.177], [3.947, 0.714, 8.18], [2.673, 9.976, 15.77], [9.305, 6.053, 7.702], [0.13, 1.409, 10.228], [6.349, 5.993, 7.657], [10.042, 6.792, 12.209], [4.511, 9.553, 12.292], [7.565, 9.588, 9.151], [6.233, 4.165, 5.72], [0.163, 9.265, 10.658], [6.339, 5.727, 6.05], [6.504, 0.295, 8.925], [4.972, 0.686, 9.524], [10.255, 8.502, 12.166], [2.498, 0.951, 6.035], [7.126, 8.416, 8.132], [6.422, 2.822, 6.588], [9.533, 4.225, 5.826], [1.812, 5.542, 12.229], [5.71, 6.868, 9.902], [3.733, 8.183, 12.476], [4.505, 9.977, 10.669], [5.906, 7.376, 8.362], [1.905, 2.867, 20.412], [8.826, 3.009, 20.338], [8.938, 4.392, 18.823], [8.9, 7.1, 24.086], [5.452, 7.983, 20.339], [1.896, 8.354, 22.502], [3.656, 7.021, 20.596], [1.9, 0.379, 22.696], [3.649, 9.766, 22.985], [5.399, 8.354, 22.504], [7.266, 5.736, 18.494], [0.152, 5.95, 24.509], [3.649, 3.143, 24.457], [8.899, 5.627, 22.7], [0.149, 8.39, 24.458], [5.398, 3.103, 22.5], [7.145, 3.142, 24.456], [7.149, 8.392, 24.461], [3.65, 0.703, 24.51], [0.912, 8.116, 16.403], [5.296, 6.651, 18.697], [8.879, 9.605, 18.931], [3.65, 4.515, 22.985], [0.149, 9.764, 22.988], [1.615, 4.154, 18.887], [7.243, 0.193, 17.054], [0.15, 3.141, 24.454], [7.148, 0.702, 24.515], [1.9, 3.104, 22.5], [7.162, 9.441, 20.835], [7.16, 4.198, 20.912], [3.65, 5.952, 24.512], [1.962, 1.436, 18.876], [8.898, 8.354, 22.504], [5.401, 0.378, 22.696], [0.054, 0.414, 19.173], [7.484, 6.167, 16.605], [5.398, 5.629, 22.697], [9.181, 6.93, 18.672], [7.149, 9.765, 22.99], [5.192, 1.561, 18.613], [1.901, 7.099, 24.084], [5.51, 2.979, 20.334], [3.49, 9.553, 20.85], [7.053, 0.178, 19.029], [8.898, 0.378, 22.701], [5.339, 9.512, 18.997], [5.4, 1.85, 24.084], [3.668, 4.563, 17.118], [8.899, 1.85, 24.085], [5.399, 7.1, 24.086], [7.148, 5.953, 24.51], [5.902, 4.098, 18.652], [3.683, 0.32, 19.311], [9.025, 1.691, 18.628], [0.15, 0.702, 24.51], [1.9, 1.851, 24.083], [3.717, 4.286, 20.588], [0.29, 9.553, 20.709], [1.958, 8.09, 20.349], [7.148, 4.516, 22.985], [0.079, 4.314, 20.901], [0.15, 4.515, 22.984], [0.417, 0.142, 17.139], [7.139, 1.714, 20.384], [7.228, 6.964, 20.266], [8.906, 8.151, 20.358], [1.902, 5.629, 22.693], [0.13, 5.611, 19.328], [3.645, 8.393, 24.455], [8.898, 3.104, 22.501], [3.609, 5.516, 18.91], [8.517, 1.778, 16.416], [8.838, 8.646, 16.269], [0.106, 1.836, 20.617], [0.187, 7.028, 20.755], [3.098, 7.051, 10.358], [7.846, 4.919, 14.366], [3.699, 1.874, 15.423], [3.712, 1.775, 20.698], [6.968, 3.12, 15.767], [3.673, 3.257, 11.912], [1.878, 6.65, 18.822], [1.612, 3.03, 16.631], [10.272, 4.055, 11.288], [8.741, 8.862, 12.766], [5.158, 2.954, 16.834], [2.22, 9.372, 18.474], [2.268, 7.232, 14.323]]}, "structure_after_r2SCAN": {"cell_angstrom": [10.5, 10.5, 30.0], "elements": "Si O O O O O O O O O Si Si O Si O O O O O Si O O Si Si Si O O Si O O O O O Si Si Si Si O O O Si O Si O O Si O Si O O O O O O O Si Si O O Si O Si Si O O Si O O O O O Si Hf Hf O Hf Hf O O O Hf O Hf O O O O O O O O O O O Hf Hf O O O O O O O O O O O Hf O O O Hf O Hf Hf O Hf O O Hf O Hf Hf O O Hf O O Hf O O Hf Hf O Hf O O O Hf O Hf O O Hf Tb Ba O O Ba Ba O O O Ba O Ba O O Tb O Ba", "tags": "01001000000011111010000110011010001111010101011010101011001001100001111011121212221222222221112211222112122112121211121212221112211121211112122111111111111111111", "positions_angstrom": [[1.001, 0.464, 6.483], [3.961, 0.255, 13.082], [0.733, 9.462, 5.857], [10.414, 1.648, 6.142], [1.022, 8.711, 13.09], [9.079, 9.995, 8.82], [3.467, 5.588, 7.696], [7.79, 6.24, 5.495], [2.524, 7.428, 5.87], [0.857, 7.606, 7.808], [3.625, 1.691, 6.947], [9.263, 5.832, 6.078], [10.25, 3.041, 14.73], [3.102, 0.744, 14.383], [9.9, 1.831, 12.454], [5.682, 4.886, 11.815], [7.279, 6.853, 11.92], [1.061, 4.887, 8.045], [9.561, 0.556, 14.64], [0.24, 6.236, 8.438], [2.949, 3.075, 7.434], [9.174, 3.035, 8.175], [0.988, 7.881, 6.206], [6.566, 5.757, 10.849], [1.733, 9.618, 16.592], [4.939, 6.402, 5.547], [7.831, 2.153, 6.117], [10.498, 1.622, 13.926], [0.453, 6.353, 10.006], [4.55, 7.909, 7.627], [4.954, 1.981, 10.335], [6.599, 3.22, 8.175], [0.977, 0.293, 8.089], [2.572, 4.368, 8.308], [9.817, 2.489, 11.018], [0.015, 10.453, 9.431], [0.447, 5.558, 11.461], [7.55, 9.025, 10.602], [10.41, 6.859, 5.485], [6.194, 9.294, 12.743], [3.802, 6.824, 6.662], [8.287, 2.492, 10.461], [9.294, 2.764, 6.551], [7.619, 4.883, 9.908], [5.089, 1.95, 6.279], [7.419, 8.479, 12.069], [2.848, 4.394, 9.856], [7.906, 3.385, 9.152], [1.636, 1.338, 13.889], [3.947, 0.714, 8.18], [2.902, 10.037, 15.477], [9.305, 6.053, 7.702], [0.15, 1.436, 10.106], [6.349, 5.993, 7.657], [10.023, 6.736, 12.165], [4.641, 9.538, 12.189], [7.565, 9.588, 9.151], [6.233, 4.165, 5.72], [0.195, 9.261, 10.626], [6.339, 5.727, 6.05], [6.504, 0.295, 8.925], [4.982, 0.667, 9.5], [10.336, 8.441, 12.117], [2.498, 0.951, 6.035], [7.126, 8.416, 8.132], [6.422, 2.822, 6.588], [9.533, 4.225, 5.826], [1.841, 5.544, 12.226], [5.703, 6.862, 9.898], [3.903, 8.154, 12.418], [4.583, 9.886, 10.559], [5.906, 7.376, 8.362], [2.136, 3.083, 19.98], [9.049, 3.232, 19.899], [9.168, 4.569, 18.345], [9.135, 7.335, 23.635], [5.654, 8.218, 19.903], [2.131, 8.59, 22.051], [3.884, 7.21, 20.156], [2.134, 0.615, 22.246], [3.884, 10.002, 22.534], [5.634, 8.59, 22.053], [7.468, 5.93, 18.114], [0.387, 6.186, 24.059], [3.884, 3.379, 24.006], [9.134, 5.863, 22.249], [0.384, 8.625, 24.008], [5.632, 3.339, 22.049], [7.38, 3.378, 24.005], [7.383, 8.628, 24.01], [3.885, 0.939, 24.059], [1.062, 8.262, 16.14], [5.513, 6.906, 18.246], [9.106, 9.804, 18.514], [3.884, 4.75, 22.534], [0.384, 10.0, 22.537], [1.858, 4.364, 18.454], [7.398, 0.352, 16.673], [0.384, 3.377, 24.004], [7.383, 0.938, 24.064], [2.134, 3.34, 22.05], [7.385, 9.664, 20.398], [7.389, 4.447, 20.429], [3.885, 6.188, 24.062], [2.191, 1.645, 18.467], [9.133, 8.59, 22.053], [5.636, 0.614, 22.245], [0.262, 0.619, 18.777], [7.658, 6.329, 16.228], [5.633, 5.864, 22.246], [9.369, 7.117, 18.254], [7.383, 10.0, 22.539], [5.404, 1.799, 18.202], [2.135, 7.335, 23.633], [5.716, 3.197, 19.908], [3.745, 9.748, 20.417], [7.275, 0.394, 18.638], [9.133, 0.614, 22.25], [5.552, 9.74, 18.568], [5.634, 2.085, 23.633], [3.828, 4.875, 16.6], [9.134, 2.086, 23.634], [5.633, 7.335, 23.635], [7.382, 6.189, 24.059], [6.009, 4.354, 18.231], [3.91, 0.541, 18.899], [9.207, 1.87, 18.236], [0.384, 0.938, 24.06], [2.135, 2.087, 23.633], [3.932, 4.497, 20.156], [0.518, 9.769, 20.29], [2.189, 8.288, 19.925], [7.382, 4.751, 22.534], [0.3, 4.544, 20.443], [0.385, 4.751, 22.534], [0.675, 0.345, 16.768], [7.35, 1.951, 19.973], [7.429, 7.198, 19.845], [9.125, 8.352, 19.927], [2.137, 5.865, 22.243], [0.357, 5.828, 18.873], [3.88, 8.629, 24.005], [9.133, 3.34, 22.051], [3.856, 5.735, 18.468], [8.628, 1.974, 16.06], [8.981, 8.79, 15.894], [0.331, 2.061, 20.186], [0.411, 7.241, 20.3], [3.061, 7.177, 10.299], [8.017, 5.116, 14.011], [3.829, 2.002, 15.094], [3.939, 1.977, 20.295], [7.093, 3.297, 15.346], [3.724, 3.287, 11.895], [2.116, 6.855, 18.387], [1.781, 3.199, 16.265], [10.3, 4.064, 11.195], [8.841, 8.83, 12.771], [5.295, 3.192, 16.413], [2.436, 9.554, 18.122], [2.555, 7.192, 14.317]]}, "notes_on_the_results": {"known_limit": "Where our DFT code holds a lanthanide's 4f shell in the core, it uses pslibrary's PAW files with an added f projector. That projector was set by agreement with VASP, so a repeat in VASP isn't wholly independent. "}, "run_times": ["melt and quench of 2 cells with the learned potential PET-MAD, 64 runs (161 atoms): 2,252 to 5,806 s each on 4 vCPUs (AMD EPYC, Intel Xeon).", "r²SCAN relaxation in our DFT code, 127 runs (161 atoms): 147 to 1,047 s each on 16 vCPUs (AMD EPYC, Intel Xeon).", "HSE06 single point in our DFT code, 4 runs (161 atoms): 501 to 868 s each on 16 vCPUs (AMD EPYC, Intel Xeon)."]}